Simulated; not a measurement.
{"formula": "Rb2BeGeSe4", "space_group": "Fddd", "property": "refractive index and optical absorption", "method": {"name": "r²SCAN+rVV10 by independent particles, moved to HSE06's gap, without excitons, local fields, phonons or spin–orbit coupling", "program": "dft", "known_error": "In our tests on 54 crystals with direct gaps over 1.2 eV, it missed the refractive index measured below the gap by 3% on average, while Abbe numbers were about a quarter too high, and absorption near the edge was often only half the measured."}, "notes": ["The onsets share the error of HSE06's gap. In our tests on 150 semiconductors to which it gave 1 to 4 eV, HSE06 missed the measured gap by 0.3 eV on average, and was up to about 1 eV too narrow in ionic ones.", "Coordinates of k are in the reciprocal axes of the conventional cell.", "The remaining notes are on the crystal's structure and ground state.", "The gap in r²SCAN+rVV10 is typically 20 to 30% too narrow, by our tests."], "values": {"refractive_index_at_long_wavelengths": 2.1, "electronic_permittivity": 4.39, "refractive_index_at_589_nm": 2.19, "refractive_index_at_589_nm_by_polarisation": {"along a": 2.29, "along b": 2.15, "along c": 2.12}, "birefringence_at_long_wavelengths": 0.149, "birefringence_at_589_nm": 0.17, "abbe_number": 15, "onset_of_direct_absorption_at_1_per_μm_eV": 3.01, "onset_above_band_gap_eV": 0.29, "onset_of_direct_absorption_at_10_per_μm_eV": 3.61, "direct_absorption_at_589_nm_per_μm": 0, "efficiency_of_an_ideal_solar_cell_0.5_μm_thick_by_direct_absorption_percent": 4.2}, "structure": {"origin_choice": 2, "cell": {"a": 5.843, "b": 13.455, "c": 24.11}, "sites": [["Rb", "16g", 0.125, 0.125, 0.3056], ["Be", "8a", 0.125, 0.125, 0.125], ["Ge", "8b", 0.125, 0.125, 0.625], ["Se", "32h", 0.1157, 0.2812, 0.4275]], "relaxed_in": "r²SCAN+rVV10", "starting_structure": "a calculated one from the Alexandria database"}, "ground_state": {"method": "r²SCAN+rVV10", "program": "dft", "energy_above_hull_meV_per_atom": 29, "magnetic_order": "none"}, "notes_on_the_results": {"notes": ["Every transition is moved up by 0.64 eV, which makes the least direct gap 2.80 eV, as in HSE06. The band gap in HSE06 is 2.72 eV, and without phonons nothing is absorbed between the two.", "The transition across r²SCAN+rVV10's least direct gap, at a point near k = (0.54, 0, 0.04), is forbidden or nearly so: its Kane energy 2|p|²/m is under 0.01 eV. The first transition at that point whose mean Kane energy is 1 eV or more lies 2.10 eV higher.", "Some polarisation reaches 1 per μm at 2.97 eV, and at 3.09 eV all of them do, a spread of 0.12 eV. By axis, it is first reached at 3.07 eV along a, 2.97 eV along b and 3.09 eV along c.", "Up to 10 eV, the mean ε₂, smoothed by 0.1 eV, has peaks of 1.3 at 4.1 eV and 9.3 at 6.5 eV.", "Sunlight (AM1.5G) offers 3.8 mA/cm² above the band gap of 2.72 eV, of which a film 500 nm thick on a mirror, with no reflection at its front, absorbs 1.9 by direct transitions. With only the radiative loss of a perfect absorber with that gap, a film's efficiency would be 4.2%."]}, "run_times": {"this_property": ["HSE06 single point with band energies (16 atoms, 24 k-points, bands at 3 k-points): 26 s on 16 vCPUs (Intel Xeon).", "r²SCAN+rVV10 single point with independent-particle optics (16 atoms, 48 k-points, 24-point k-mesh for the optics, 182 bands, k·p interpolation between the k-points): 2.2 min on 4 vCPUs (Intel Xeon).", "r²SCAN+rVV10 single point with independent-particle optics (16 atoms, 48 k-points, 1 k-point for the optics, 31 empty bands): 49 s on 4 vCPUs (Intel Xeon).", "Together these used 19 vCPU-minutes."]}}